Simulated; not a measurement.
{"formula": "LiCuF2", "space_group": "R-3m", "property": "electric field gradients and quadrupole couplings", "method": {"name": "r²SCAN", "program": "dft", "known_error": "In our tests on 74 crystals, 83 quadrupole couplings of various elements lay typically 10% from the measured ones, and within 25% four times in five, though small ones can be far off."}, "notes": ["The gradients are for atoms at rest. Vzz is the tensor's principal value of largest size. A coupling is the size of eQVzz/h, for the isotope's tabulated quadrupole moment Q (Stone, IAEA, INDC(NDS)-0833, 2021).", "The remaining notes are on the crystal's structure and ground state.", "r²SCAN puts Cu's and Ag's filled d levels too high, so such a compound's gap is typically 1 to 2 eV too narrow, and can close."], "structure": {"cell": {"a": 2.873, "c": 17.393}, "sites": [["Li", "3a", 0, 0, 0], ["Cu", "3b", 0, 0, 0.5], ["F", "6c", 0, 0, 0.3952]], "relaxed_in": "r²SCAN", "starting_structure": "a calculated one from the Materials Project"}, "values": {"sites": {"Li": {"Vzz_1e21_V_per_m2": -0.014, "asymmetry": 0.0, "isotope": "7Li", "quadrupole_coupling_size_MHz": 0.014, "highest_NQR_line_MHz": 0.007}, "Cu": {"Vzz_1e21_V_per_m2": -4.83, "asymmetry": 0.0, "Vzz_axis": "along c (towards a neighbouring F)", "isotope": "63Cu", "quadrupole_coupling_size_MHz": 25.7, "highest_NQR_line_MHz": 12.8}, "F": {"Vzz_1e21_V_per_m2": 9.82, "asymmetry": 0.0}}}, "ground_state": {"method": "r²SCAN", "program": "dft", "energy_above_hull_meV_per_atom": 51, "magnetic_order": "none"}, "notes_on_the_results": {"notes": ["By Löwdin's projections, Cu's d orbitals hold 9.65 electrons, and dxy + dx²−y² − (dxz + dyz)/2 − dz² is +0.31, with z along the axis of Vzz. These counts move charge from anions to cations, so they compare only between sites with like neighbours, and to about 0.03 electron. A positive imbalance makes Vzz more positive, but uneven p orbitals, which aren't counted, often outweigh it."]}, "run_times": {"this_property": ["r²SCAN single point with electric field gradients (4 atoms, 1,323 k-points): 5 s on 4 vCPUs (Intel Xeon).", "r²SCAN single point (4 atoms, 1,323 k-points): 5 s on 4 vCPUs (Intel Xeon).", "Together these used 40 vCPU-seconds."]}}